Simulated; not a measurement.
{"formula": "CsIr2As2", "space_group": "I4/mmm", "property": "plasma frequency and Fermi velocity", "method": {"name": "r²SCAN", "program": "The DFT code and BoltzTraP2 26.3.1", "known_error": "In our tests on 28 metals, its plasma frequencies missed the measured ones by 13% in the median and were mostly too high, most of all in the magnets Fe and FeSn, at 1.7 and 2.6 times the measured."}, "notes": ["BoltzTraP2 interpolated the bands from 161 irreducible k-points. The sums over the Fermi surface are at 300 K, without spin–orbit coupling. The plasma frequency is Drude's, unscreened. All electrons are taken to have one mean free path λ, which isn't calculated. Correlations that make electrons heavier are left out."], "values": {"plasma_frequency_eV": 3.3, "rms_fermi_velocity_1e5_m_per_s": 6.37, "resistivity_times_mean_free_path_1e-16_ohm_m2": 28.9, "lowest_plasma_frequency_eV": 1.59, "highest_plasma_frequency_eV": 3.89, "resistivity_times_mean_free_path_along_best_axis_1e-16_ohm_m2": 20.8, "resistivity_times_mean_free_path_along_worst_axis_1e-16_ohm_m2": 125}, "structure": {"cell": {"a": 4.034, "c": 14.808}, "sites": [["Cs", "2a", 0, 0, 0], ["Ir", "4d", 0, 0.5, 0.25], ["As", "4e", 0, 0, 0.343]], "relaxed_in": "r²SCAN", "starting_structure": "a calculated one from the Materials Project"}, "ground_state": {"method": "r²SCAN", "program": "dft", "energy_above_hull_meV_per_atom": 0, "magnetic_order": "none"}, "notes_on_the_results": {"notes": ["The plasma frequency is 3.89 eV in the ab plane and 1.59 along c, with a root mean square of 3.30. On their own k-mesh, these sums have 0.25 states per eV and atom at the Fermi level.", "The resistivity times λ is 20.8 × 10⁻¹⁶ Ω m² in the ab plane and 125 along c, with a harmonic mean of 28.9."]}, "run_times": {"this_property": ["r²SCAN single point with band energies, 3 runs (5 atoms, 400 k-points): from 15 s (bands at 65 k-points) to 23 s (bands at 320 k-points) on 4 vCPUs (Intel Xeon), summing to 58 s.", "BoltzTraP2, band interpolation and Boltzmann transport, 2 runs (5 atoms, 3 bands): 6 s (65 irreducible k-points) and 6 s (161 irreducible k-points) on 4 vCPUs (Intel Xeon).", "Together these used 4.7 vCPU-minutes."]}}